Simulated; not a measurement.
{"formula": "GdCuOSe", "space_group": "P4/nmm", "property": "lattice thermal conductivity", "of": {"temperature_K": 600}, "method": {"name": "the phonons' Boltzmann equation with three-phonon, four-phonon and isotope scattering but none by spins, and wave-like tunnelling between branches, on forces from r²SCAN", "program": "The DFT code, phono3py 4.13 and FourPhonon 1.3, with our own scripts for the force constants", "known_error": "In our tests near 300 K, some in PBEsol, crystals that were too anharmonic for this method or had imaginary modes came out at 0.3 to 4 times the measured value."}, "notes": ["The crystal is taken as perfectly ordered, and any mixing of its elements on one kind of site, as in a solid solution, would usually lower the conductivity, and greatly if their masses differ widely.", "The forces are those of the antiferromagnetic state that was calculated, at 0 K. Heat that the spins carry is left out, and so is their scattering of phonons. That scattering would lower the lattice's part, above all where the spins are disordered. In our test at 300 K, MnF₂, MnO and MnTe, and NiO and Fe₂O₃ with a U, came out at 0.7 to 1.4 times their measured conductivities, but Cr₂O₃ at 3.4 times.", "Wavevectors q are in the reciprocal axes of the conventional cell.", "The remaining notes are on the crystal's structure and ground state.", "The gap in r²SCAN is typically 20 to 30% too narrow, by our tests.", "r²SCAN can choose the wrong magnetic order, or give one to a crystal that really has none."], "caution": "Some of these results are doubtful; see the notes after them.", "values": {"conductivity_W_per_m_K": null}, "structure": {"origin_choice": 2, "cell": {"a": 3.909, "c": 8.742}, "sites": [["Gd", "2c", 0.25, 0.25, 0.3677], ["Cu", "2a", 0.75, 0.25, 0], ["O", "2b", 0.75, 0.25, 0.5], ["Se", "2c", 0.25, 0.25, 0.8215]], "relaxed_in": "r²SCAN", "starting_structure": "a calculated one from the Materials Project"}, "ground_state": {"method": "r²SCAN", "program": "dft", "energy_above_hull_meV_per_atom": 0, "magnetic_order": "antiferromagnetic"}, "notes_on_the_results": {"notes": ["The conductivity isn't settled, since at 600 K the calculated widths of its phonons are on average 34.7% of their frequencies, counting none as over 100%, and we trust this perturbation theory only up to 8%. Without four-phonon scattering, whose calculated rates are unsure once they are so high, the mean width would be 19.0%. The fitted force constants give no imaginary phonon.", "The solution itself came to 1.17 W/(m K), as a mean over directions. That and the figures below may be far off, and count as no values. In our tests, crystals that were too anharmonic mostly came out at 0.4 to 0.9 times their measured conductivities, but CuI at 4 times. The force constants were fitted to the forces in 90 randomly displaced supercells, with Born charges found by perturbation theory with PBEsol, on the crystal as relaxed in that.", "By direction, the solution came to 1.57 W/(m K) in the plane of a and b, and 0.37 along c.", "The heat capacity is 2.41 MJ/(m³ K). In displacements as large as classical thermal motion's, the cubic forces are 26% of the harmonic ones. The strongest bonds set that figure, which says little of a loosely held atom. Over all the modes, most of which carry little heat, the phonons' widths are on average 34.7% of their frequencies, and would be 19.0% without four-phonon scattering. Four-phonon collisions make 22% of the scattering of those that carry the heat.", "Half of the heat is carried by phonons below 373 cm⁻¹, and nine tenths below 480, in a spectrum that reaches 576 and whose widest gap runs from 194 to 321. Half is carried by free paths of over 1.7 nm, in modes that hold 6.7% of the heat capacity. Half is carried by phonons that are faster than 3.1 km/s, and half by those that live longer than 0.49 ps. These medians follow whichever modes still carry the heat, so more scattering can raise them. Those figures are of the mean over directions. In the worst one, half of the heat is carried by modes that hold 0.09% of the heat capacity, and the carriers' velocities have a median component that way of 1.9 km/s, and their lifetimes a median of 2.9 ps. In the best, those are 4.8%, 2.4 km/s and 0.47 ps.", "By frequency, in steps of 100 cm⁻¹ from zero, the shares of the heat are 24, 11, 0, 32, 25 and 7%. By branch, counted from the lowest at each wavevector, the first 6 carry 5, 6, 8, 0, 0 and 0%, and the other 18 together 80%.", "These are the 8 modes with the largest shares of the heat on this mesh of 1,183 wavevectors, each with its number of equivalent wavevectors, its frequency, speed and lifetime, and their joint share: branch 3 at q = (1/13, 0, 0), ×4, 31 cm⁻¹, 4.5 km/s, 6.1 ps, 2.7%; branch 3 at q = (0, 0, 1/7), ×2, 20 cm⁻¹, 3.6 km/s, 18 ps, 1.9%; branch 3 at q = (1/13, 0, 1/7), ×8, 35 cm⁻¹, 4.0 km/s, 2.6 ps, 1.5%; branch 2 at q = (1/13, 1/13, 0), ×4, 26 cm⁻¹, 2.6 km/s, 12 ps, 1.4%; branch 1 at q = (1/13, 0, 1/7), ×8, 18 cm⁻¹, 2.0 km/s, 7.4 ps, 1.1%; branch 21 at q = (1/13, 0, 1/7), ×8, 391 cm⁻¹, 9.1 km/s, 0.44 ps, 0.8%; branch 2 at q = (1/13, 1/13, 1/7), ×8, 27 cm⁻¹, 2.5 km/s, 3.7 ps, 0.7%; branch 21 at q = (1/13, 1/13, 2/7), ×8, 397 cm⁻¹, 7.8 km/s, 0.49 ps, 0.7%. The modes nearest Γ also stand for the longer waves that the mesh misses, so their shares, and those of the lowest frequencies, depend on the mesh. The four-phonon rates are sampled at random, so the lifetime and share of a mode that is scattered mostly that way can be far off.", "It would be 44% higher without four-phonon scattering, the same with one isotope of each element, and 3% lower by relaxation times, which treat every collision as resisting the flow. The rise without four-phonon scattering is more than those collisions' share suggests, partly since it rests on modes with little other scattering, which are sampled coarsely. Tunnelling between modes gives 18% of it, or 0.21 W/(m K), which is left out of the shares of the heat above. Our own correction for the longest sound waves, which phono3py's mesh samples poorly, gives 4% of the conductivity. In grains of 100 nm, whose walls scatter every phonon, it is 1.13 W/(m K), or 97% as much. That includes 0.22 W/(m K) of tunnelling, which was calculated again with the walls' scattering added to the modes' widths. Of the heat in those grains, tunnelling aside, half is carried below 375 cm⁻¹ and nine tenths below 483, and the lowest three branches carry 16%. With tunnelling, the conductivity within such a grain is 1.53 W/(m K) along a, 1.53 along b and 0.34 along c. Tunnelling isn't calculated again for the mean values without four-phonon scattering and with one isotope of each element, but is held at 0.21 W/(m K).", "By the fitted force constants, the lowest optical mode at Γ is 55 cm⁻¹, moving the atoms mostly perpendicular to c, with 50% of its kinetic energy on Cu and 38% on Gd; and the lowest mode of the waves that double the cell, at Z, is 29 cm⁻¹, moving the atoms mostly perpendicular to c, with 76% of its kinetic energy on Gd and 10% on Se. Under 40 cm⁻¹ the fit can be off by tens of cm⁻¹, and can hide a weak instability. A mode can be low because its atoms are heavy, so these shares needn't show which atom is held most loosely.", "At 600 K its phonons are strongly damped. Heat then also shifts their frequencies, which is left out, and can change the value by a third or more.", "A separate calculation of its harmonic spectrum, by frozen waves, found no imaginary mode at its own wavevectors."]}, "run_times": {"this_property": ["Drawing of randomly displaced supercells: 1 s on 4 vCPUs (AMD EPYC).", "r²SCAN single point, 80 runs (spin-polarised): from 18 s (32 atoms, 12 k-points) to 67 s (40 atoms, 3×3×3 k-mesh) on 16 vCPUs, summing to 36 min.", "r²SCAN single point, 14 runs (24 atoms, 12 k-points, spin-polarised): 44 to 54 s each on 4 vCPUs (AMD EPYC), summing to 11 min.", "PBEsol single point, 2 runs (8 atoms, spin-polarised): 9 s (64 k-points) and 13 s (294 k-points) on 4 vCPUs (AMD EPYC).", "PBEsol relaxation (8 atoms, 64 k-points, spin-polarised, 6 steps): 14 s on 4 vCPUs (AMD EPYC).", "PBEsol single point with band energies, 2 runs (8 atoms, 294 k-points, spin-polarised): 18 s (bands at 12 k-points) and 26 s (bands at 64 k-points) on 4 vCPUs (AMD EPYC).", "PBEsol DFPT permittivity and Born charges with their ground state (8 atoms, 192 k-points, further k-points of its own for the field's response, spin-polarised): 48 s on 16 vCPUs (AMD EPYC).", "phono3py and FourPhonon, phonon Boltzmann transport with three-phonon scattering and randomly sampled four-phonon processes, after a fit of force constants to given forces (8 atoms, 1,183 three-phonon q-points): 2.8 min on 16 vCPUs (AMD EPYC).", "Together these used 11 vCPU-hours."]}}